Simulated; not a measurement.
{"formula": "GaAl2P3", "space_group": "Cc", "property": "point defect", "of": {"defect": "Co on Ga's site"}, "method": {"name": "HSE06 supercell at one k-point, with the atoms held where r²SCAN left them after a search in PBEsol, and corrected for its size", "program": "VASP 6.6.1, with our DFT code for the band gap and the permittivities, and pydefect 0.10.1 for the correction", "known_error": "Twelve levels of V to Ni in five semiconductors, none an oxide or halide, lay 0.2 eV too near the valence band on average and up to 0.75."}, "notes": ["VASP then ran HSE06 on five of the defect's structures and on the perfect cell, with the atoms held. Those are the states that were stable in r²SCAN or might become so, with any other spin that lay lowest in PBEsol but that neither of the two could hold, and the hybrid hasn't tested any other charge. The valence-band top is the perfect cell's highest level, moved by r²SCAN's step from its k-point to the true top, and the gap of 2.3 eV is HSE06's by our DFT code.", "Where Co has a partly filled d or f shell, its levels are less sure, since its structures and spins come from semilocal functionals, and a hybrid too can misplace such a shell.", "An electron that might trap itself beside it wasn't sought. Only the nearest neighbours are listed, so longer bonds may be left out.", "The remaining notes are on the crystal's structure and ground state.", "The gap in r²SCAN is typically 20 to 30% too narrow, by our tests."], "caution": "Some of these results are doubtful; see the notes after them.", "structure": {"cell": {"a": 6.702, "b": 11.606, "c": 6.701, "beta": 109.48}, "sites": [["Ga", "4a", 0, 0.083, 0], ["Al", "4a", 0.0002, 0.2499, 0.5001], ["Al", "4a", 0.4996, 0.0834, 0.5], ["P", "4a", 0.3749, 0.4168, 0.1252], ["P", "4a", 0.3752, 0.2503, 0.6251], ["P", "4a", 0.3749, 0.0834, 0.125]], "relaxed_in": "r²SCAN", "starting_structure": "a calculated one from the Alexandria database"}, "values": {"host_band_gap_eV": 2.29, "stable_charges": null, "transition_levels": [{"charges": "+1/-1", "above_valence_band_eV": null, "below_conduction_band_eV": null}]}, "ground_state": {"method": "r²SCAN", "program": "our DFT code", "energy_above_hull_meV_per_atom": 3, "magnetic_order": "none"}, "notes_on_the_results": {"notes": ["Charges from +2 to −4 were calculated, in a supercell of 48 atoms whose images lie 10.2 Å apart. There, at one mean-value k-point, away from Γ, VASP relaxed 36 defect structures with PBEsol, and then, with r²SCAN, the best at each charge that the defect held. A relaxation stops, often at its first step in the second functional, once it is predicted to gain under 4 meV more in the first or 8 meV in the second, and that gain is counted. One that runs out of steps may have up to 50 meV left. The size correction (after Kumagai and Oba) uses a static permittivity of 10.1.", "A carrier is widely spread in the hybrid. In so small a cell its exchange with itself and the size correction then make its level too deep, so that isn't settled.", "As the Fermi level rises through the gap, the defect's charge seems to go from +1 to −1. (+1/−1) isn't settled, and came out 0.18 eV above the valence-band top and 2.11 eV below the conduction-band bottom. It takes more than one electron at once, but there the charge 0 lies 0.00 eV higher, so near that a negative U isn't shown.", "Counting from the valence-band top, the study from r²SCAN's energies, in the same gap, has (+1/−1) at 0.57 eV.", "At a charge of −1, with three unpaired electrons and 94% of the atoms' spin on one Co, it has 4 P at 2.31 Å, where Ga had 4 P at 2.37 Å. At a charge of +1, with one unpaired electron and 73% of the atoms' spin on one Co, it has 4 P at 2.21 Å, where Ga had 4 P at 2.37 Å.", "At a charge of +1, HSE06 leaves a force of 0.8 eV/Å, net of any in the perfect cell, on an atom, so that state might gain up to some tenths of an eV by relaxing. At a charge of +1 a carrier has a wide orbital, which in so small a cell gains up to 0.13 eV too much by exchange with itself, so it may be bound that much less."]}, "run_times": {"this_property": ["Our DFT code, r²SCAN single point (12 atoms, 36 k-points): 8 s on 4 vCPUs (AMD EPYC).", "Our DFT code, HSE06 single point with band energies (12 atoms, 36 k-points, bands at 2 k-points): 63 s on 16 vCPUs (AMD EPYC).", "Our DFT code, r²SCAN single point with band energies (12 atoms, 84 k-points, bands at 4 k-points): 11 s on 4 vCPUs (AMD EPYC).", "Our DFT code, r²SCAN DFPT Γ-point phonons, permittivity and Born charges with their ground state (12 atoms, 4×4×4 k-mesh, 6×6×6 k-mesh for the density and further k-points of its own for the field's response): 83 s on 16 vCPUs (AMD EPYC).", "pydefect, finite-size charge corrections, 44 runs: 2 to 3 s each on 4 vCPUs, summing to 1.7 min.", "Its runs, timed or not, include those on the perfect crystal, and the semilocal search for the defect's structures."]}}